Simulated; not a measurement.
{"series": "The resistance of grain boundaries in Ru (hcp): twins by 180° about the boundary's normal", "what_changes": "the plane. A member keeps its usual name, which may be another description of the same boundary.", "about": "These values are gathered from the members' own records, and the series may have further members that aren't given here. A pair of members is compared in the methods that have both. The methods disagree on it if two put it in opposite orders, each by more than any stated margin, and it's otherwise too close to tell if one is within that margin. Signs are counted likewise. A percentage is null where the mean size is within the margin. Agreement between methods doesn't show that they're right.", "quantities": [{"quantity": "the specific resistance at 300 K, in fΩ m²", "methods_and_checks": ["Landauer transmission from plane-wave DFT, in r²SCAN, PBEsol and LAK (the meta-GGA of Lebeda, Aschebrock and Kümmel), across one flat, ordered boundary that r²SCAN relaxed from potentials' proposals. The resistance leaves out the perfect crystals' ballistic one. This method missed its lab check. As a share of what measured polycrystals show for each boundary crossed, which is itself uncertain by up to twofold, the median resistance of clean coincidence boundaries was about 90% in Al, 20% in Cu and 20% in Ni. Against less certain measurements it was about 50% in Au and 80% in Mo. Aluminium's coherent twin resisted 9 times as much as in its one measurement, in each of two programs. Earlier studies by this method missed too, as real boundaries in bulk metals resisted more than the calculated ones."], "members": [{"member": "(10-11)[1-210] symmetric tilt boundary", "r²SCAN": 0.284, "PBEsol": 0.283, "LAK": 0.287}, {"member": "(10-12)[1-210] symmetric tilt boundary", "note": "In the transmission's longer slab r²SCAN leaves a force of 0.14 eV/Å on a relaxed atom.", "r²SCAN": 0.544, "PBEsol": 0.543, "LAK": 0.55}, {"member": "(10-13)[1-210] symmetric tilt boundary", "note": "In the transmission's longer slab r²SCAN leaves a force of 0.14 eV/Å on a relaxed atom.", "r²SCAN": 0.318, "PBEsol": 0.32, "LAK": 0.318}, {"member": "(10-14)[1-210] symmetric tilt boundary", "note": "In the transmission's longer slab r²SCAN leaves a force of 0.14 eV/Å on a relaxed atom.", "r²SCAN": 0.507, "PBEsol": 0.508, "LAK": 0.509}, {"member": "(11-21)[1-100] symmetric tilt boundary", "r²SCAN": 0.396, "PBEsol": 0.398, "LAK": 0.398}, {"member": "(11-22)[1-100] symmetric tilt boundary", "r²SCAN": 0.392, "PBEsol": 0.393, "LAK": 0.393}, {"member": "(11-23)[1-100] symmetric tilt boundary", "note": "In the transmission's longer slab r²SCAN leaves a force of 0.12 eV/Å on a relaxed atom.", "r²SCAN": 0.649, "PBEsol": 0.647, "LAK": 0.656}, {"member": "(11-24)[1-100] symmetric tilt boundary", "note": "In the transmission's longer slab r²SCAN leaves a force of 0.16 eV/Å on a relaxed atom.", "r²SCAN": 0.741, "PBEsol": 0.74, "LAK": 0.747}, {"member": "(20-21)[1-210] symmetric tilt boundary", "note": "In the transmission's longer slab r²SCAN leaves a force of 0.17 eV/Å on a relaxed atom.", "r²SCAN": 0.468, "PBEsol": 0.472, "LAK": 0.468}, {"member": "(20-23)[1-210] symmetric tilt boundary", "note": "In the transmission's longer slab r²SCAN leaves a force of 0.12 eV/Å on a relaxed atom.", "r²SCAN": 0.494, "PBEsol": 0.494, "LAK": 0.5}, {"member": "(21-31) twin boundary", "r²SCAN": 0.768, "PBEsol": 0.767, "LAK": 0.779}, {"member": "(21-32) twin boundary", "r²SCAN": 0.749, "PBEsol": 0.753, "LAK": 0.754}, {"member": "(21-33) twin boundary", "r²SCAN": 0.626, "PBEsol": 0.629, "LAK": 0.628}, {"member": "(21-34) twin boundary", "r²SCAN": 0.632, "PBEsol": 0.635, "LAK": 0.635}, {"member": "(22-41)[1-100] symmetric tilt boundary", "r²SCAN": 0.448, "PBEsol": 0.449, "LAK": 0.45}, {"member": "(22-43)[1-100] symmetric tilt boundary", "r²SCAN": 0.58, "PBEsol": 0.584, "LAK": 0.584}, {"member": "(30-31)[1-210] symmetric tilt boundary", "note": "Few or none of the search's random starts led straight to this form, so a lower one may well exist. In the transmission's longer slab r²SCAN leaves a force of 0.18 eV/Å on a relaxed atom.", "r²SCAN": 0.698, "PBEsol": 0.704, "LAK": 0.699}, {"member": "(30-32)[1-210] symmetric tilt boundary", "r²SCAN": 0.684, "PBEsol": 0.689, "LAK": 0.685}, {"member": "(30-34)[1-210] symmetric tilt boundary", "note": "In the transmission's longer slab r²SCAN leaves a force of 0.15 eV/Å on a relaxed atom.", "r²SCAN": 0.442, "PBEsol": 0.44, "LAK": 0.448}, {"member": "(31-41) twin boundary", "r²SCAN": 0.818, "PBEsol": 0.817, "LAK": 0.828}, {"member": "(31-42) twin boundary", "r²SCAN": 0.841, "PBEsol": 0.844, "LAK": 0.847}, {"member": "(31-43) twin boundary", "r²SCAN": 0.598, "PBEsol": 0.598, "LAK": 0.604}, {"member": "(31-44) twin boundary", "r²SCAN": 0.604, "PBEsol": 0.605, "LAK": 0.61}, {"member": "(32-51) twin boundary", "r²SCAN": 0.517, "PBEsol": 0.517, "LAK": 0.525}, {"member": "(32-52) twin boundary", "r²SCAN": 0.733, "PBEsol": 0.735, "LAK": 0.74}, {"member": "(32-53) twin boundary", "r²SCAN": 0.669, "PBEsol": 0.67, "LAK": 0.674}, {"member": "(32-54) twin boundary", "r²SCAN": 0.627, "PBEsol": 0.628, "LAK": 0.634}, {"member": "(33-61)[1-100] symmetric tilt boundary", "r²SCAN": 0.338, "PBEsol": 0.339, "LAK": 0.342}, {"member": "(33-62)[1-100] symmetric tilt boundary", "r²SCAN": 0.55, "PBEsol": 0.551, "LAK": 0.554}, {"member": "(33-64)[1-100] symmetric tilt boundary", "note": "Few or none of the search's random starts led straight to this form, so a lower one may well exist. The bicrystal in which it was searched was distorted even in its grains' middles, so thicker grains may have another form.", "r²SCAN": 0.607, "PBEsol": 0.609, "LAK": 0.609}, {"member": "(40-41)[1-210] symmetric tilt boundary", "note": "In the transmission's longer slab r²SCAN leaves a force of 0.13 eV/Å on a relaxed atom.", "r²SCAN": 0.611, "PBEsol": 0.616, "LAK": 0.613}, {"member": "(40-43)[1-210] symmetric tilt boundary", "r²SCAN": 0.679, "PBEsol": 0.682, "LAK": 0.682}, {"member": "(41-51) twin boundary", "r²SCAN": 0.759, "PBEsol": 0.759, "LAK": 0.771}, {"member": "(41-52) twin boundary", "r²SCAN": 0.707, "PBEsol": 0.708, "LAK": 0.714}, {"member": "(41-53) twin boundary", "r²SCAN": 0.655, "PBEsol": 0.655, "LAK": 0.661}, {"member": "(41-54) twin boundary", "r²SCAN": 0.624, "PBEsol": 0.623, "LAK": 0.632}, {"member": "(42-61) twin boundary", "r²SCAN": 0.687, "PBEsol": 0.687, "LAK": 0.694}, {"member": "(42-63) twin boundary", "r²SCAN": 0.779, "PBEsol": 0.782, "LAK": 0.785}, {"member": "(43-71) twin boundary", "r²SCAN": 0.4, "PBEsol": 0.4, "LAK": 0.406}, {"member": "(43-72) twin boundary", "r²SCAN": 0.602, "PBEsol": 0.602, "LAK": 0.611}, {"member": "(43-73) twin boundary", "note": "Few or none of the search's random starts led straight to this form, so a lower one may well exist.", "r²SCAN": 0.648, "PBEsol": 0.65, "LAK": 0.654}, {"member": "(43-74) twin boundary", "note": "Few or none of the search's random starts led straight to this form, so a lower one may well exist.", "r²SCAN": 0.56, "PBEsol": 0.563, "LAK": 0.562}, {"member": "Σ13 (31-40)[0001] symmetric tilt boundary", "r²SCAN": 0.691, "PBEsol": 0.698, "LAK": 0.694}, {"member": "Σ19 (32-50)[0001] symmetric tilt boundary", "note": "Few or none of the search's random starts led straight to this form, so a lower one may well exist.", "r²SCAN": 0.409, "PBEsol": 0.411, "LAK": 0.41}, {"member": "Σ37 (43-70)[0001] symmetric tilt boundary", "note": "The bicrystal in which it was searched was distorted even in its grains' middles, so thicker grains may have another form. An atom moved by 0.3 Å in the last relaxation, so this form differs from the bicrystal's.", "r²SCAN": 0.303, "PBEsol": 0.305, "LAK": 0.302}, {"member": "Σ7 (21-30)[0001] symmetric tilt boundary", "r²SCAN": 0.577, "PBEsol": 0.58, "LAK": 0.579}, {"member": "Σ7 (41-50)[0001] symmetric tilt boundary", "r²SCAN": 0.777, "PBEsol": 0.78, "LAK": 0.783}], "agreement": {"margin": 0.02, "all methods": {"on_each_member's_sign": {"agree": 47, "disagree": 0}, "on_each_pair's_order": {"agree": 989, "disagree": 0, "too_close_to_tell": 92}}, "PBEsol against r²SCAN": {"on_each_member's_sign": {"agree": 47, "disagree": 0}, "on_each_pair's_order": {"agree": 995, "disagree": 0, "too_close_to_tell": 86}, "mean_difference": 0.00153, "mean_absolute_difference_as_percent_of_the_mean_size": 0.3, "mean_absolute_difference_in_changes_between_members_as_percent_of_their_mean_size": 1.4}, "LAK against r²SCAN": {"on_each_member's_sign": {"agree": 47, "disagree": 0}, "on_each_pair's_order": {"agree": 996, "disagree": 0, "too_close_to_tell": 85}, "mean_difference": 0.00464, "mean_absolute_difference_as_percent_of_the_mean_size": 0.8, "mean_absolute_difference_in_changes_between_members_as_percent_of_their_mean_size": 2.1}}}]}